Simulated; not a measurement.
{"material": "R-3m PdCoO₂(01-12) on P6₃/mmc Ta₄AlC₃(0001)", "family": "joints between two conductors", "design": {"substrate": "Ta4AlC3", "film": "PdCoO2", "fit": 1}, "method": "One abrupt interface between two stoichiometric slabs in vacuum, at 0 K, with the film strained to the substrate. Indices are on the axes of each space group's standard setting. Each crystal was relaxed beforehand in r²SCAN+rVV10 in VASP. The learned potential PET-MAD ranked its faces and endings, and with D3 chose the arrangement, and but for magnetic metals and some other magnets set the film's thinning and inner displacements and each slab's far face, which DFT holds as they are. r²SCAN+rVV10 in our DFT code (PAW, 480 eV, dipole correction) relaxed up to 6 Å on each side of the interface, and the same atoms of each slab alone, for up to three pairs of endings. The values are those of the pair with the highest work of separation less the cost of its two cuts, which is the potential's less what the bare slabs gain in DFT.", "check_against_measurements": {"summary": "The works were compared with published values for 30 pairs. The 6 pairs of solid elements, whose values rest on estimated surface energies, were 0.27 J/m² off (root mean square), but the 24 of a metal on a carbide, nitride or boride, mostly measured as liquid drops and then raised by 28% (the median by which the solid metals' calculated surface energies exceed their liquids' measured surface tensions), were 1.3 J/m² too high on average, and their differences hardly beat predicting none (1.15 against 1.26 J/m²). The work functions of 41 faces, nearly all of elements, were 0.31 eV off, and 0.11 eV too low on average. Works between other compounds, and the distance, are unchecked. About a fifth of the library was added after this comparison: most of its magnets, ordered alloys and semimetals, every crystal of over 24 atoms, and those with Pr, Nd or a noble gas.", "properties": {"work of separation": {"bar": "missed, with an error in a change of 1.18 J/m², against a bar of 0.45 and 1.44 for predicting no change", "least_change_taken_as_resolved": "1.45 J/m²"}, "contact potential": {"bar": "missed, with an error in a change of 0.41 eV, against a bar of 0.30 and 0.82 for predicting no change", "least_change_taken_as_resolved": "0.45 eV"}}}, "warnings": ["Nothing tests how far the two crystals would react in time, or whether this interface could be grown. Other faces, endings or oxygen contents can give very different values."], "substrate": {"formula": "Ta4AlC3", "space_group": "P6_3/mmc", "lattice_lengths_A": [3.118, 3.118, 24.13], "face": "(0001)", "cells_in_the_ending": 1, "outer_planes_before_relaxing": "Ta, C at 1.2 Å, Ta at 2.5 Å", "on_the_relaxed_bare_face": "each element's outermost atom lies at a depth of 0.0 Å for Ta, 1.2 Å for C and 9.8 Å for Al", "bare_work_function_eV": 4.92}, "film": {"formula": "PdCoO2", "space_group": "R-3m", "lattice_lengths_A": [2.817, 2.817, 17.74], "face": "(01-12)", "cells_in_the_ending": 1, "outer_planes_before_relaxing": "O, PdCo at 0.5 Å, O at 1.1 Å, O at 2.4 Å", "on_the_relaxed_bare_face": "each element's outermost atom lies at a depth of 0.0 Å for O, 0.5 Å for Co and 0.6 Å for Pd", "note": "The lattice lengths are the unstrained crystal's, and the bare levels the strained film's.", "bare_work_function_eV": 5.08}, "fit": "2 cells of PdCoO₂(01-12) on 4 of Ta₄AlC₃(0001), with [2-1-10] along [1-100], in 33.7 Å² and 72 atoms; the film is strained by +1.7% and −4.1% in the plane and +1.0% along its normal", "values": {"work_of_separation_J_per_m2": 3.99, "shortest_distance_across_A": 1.96, "contact_potential_eV": 0.16}, "standard_errors": {}, "definitions": {"work_of_separation_J_per_m2": "The energy to part the interface into two relaxed slabs, with the film still strained.", "shortest_distance_across_A": "The shortest distance between an atom of the substrate and one of the film.", "contact_potential_eV": "The film's work function less the substrate's, on the bare faces that join."}, "search": ["the learned potential PET-MAD, with D3's dispersion, relaxed 32 placings of 2 pairs of endings, and has a work of separation of 4.28 J/m² for this one", "Ta₄AlC₃ ends, before relaxing and in one cell of its face, in Ta, C at 1.2 Å, Ta at 2.5 Å", "PdCoO₂ ends, before relaxing and in one cell of its face, in O, PdCo at 0.5 Å, O at 1.1 Å, O at 2.4 Å"], "other_endings": ["in the same DFT with Ta₄AlC₃ ending in Al, Ta at 2.2 Å, which ranks 0.39 J/m² behind: contact potential +0.66 eV and work of separation 3.63 J/m², with a bare work function of 4.43 eV for Ta₄AlC₃ and O–Al nearest across (its joined cell's furthest atom, of Al, moved 0.34 Å)"], "bonding": "shortest distance across 1.96 Å (O–Ta, the film's atom first); contacts within 1.17 times their covalent radii and 0.7 Å of both atoms' shortest: O–Ta 8.9 per nm² at 1.96–2.31 Å, Pd–Ta 5.9 per nm² at 2.54–2.70 Å, Co–Ta 11.9 per nm² at 2.63–3.17 Å", "structure": {"cell_A": [[0.0, 5.401, 0.0], [-6.237, 0.0, 0.0], [0.0, 0.0, 35.84]], "symbols": "Al Ta C Ta C Ta C Ta Al Ta C Ta C Ta C Ta Al Ta C Ta C Ta C Ta Al Ta C Ta C Ta C Ta O Co Pd O O Co Pd O O Co Pd O O Co Pd O O Co Pd O O Co Pd O O Co Pd O O Co Pd O O Co Pd O O Co Pd O", "substrate_atoms": 32, "positions_from_the_learned_potential_A": [[-1.56, 0.9, 6.82], [-3.12, 0.0, 9.01], [-3.12, 1.8, 10.21], [-1.56, 0.9, 11.49], [-3.12, 5.39, 12.81], [-3.11, 1.8, 14.12], [-1.53, 0.89, 15.44], [-3.14, 0.02, 16.54], [-3.12, 3.6, 6.82], [-4.68, 2.7, 9.01], [-4.68, 4.5, 10.21], [-3.12, 3.6, 11.49], [-4.68, 2.69, 12.8], [-4.72, 4.48, 14.13], [-3.13, 3.61, 15.4], [-4.65, 2.69, 16.6], [-4.68, 0.9, 6.82], [-0.0, 0.0, 9.01], [-0.0, 1.8, 10.21], [-4.68, 0.9, 11.49], [-0.0, 0.01, 12.8], [-0.01, 1.82, 14.15], [-4.68, 0.9, 15.37], [-6.18, 0.02, 16.63], [-6.24, 3.6, 6.82], [-1.56, 2.7, 9.01], [-1.56, 4.5, 10.21], [-0.0, 3.6, 11.49], [-1.56, 2.71, 12.8], [-1.53, 4.5, 14.15], [-0.02, 3.61, 15.49], [-1.62, 2.68, 16.61], [-2.1, 0.09, 29.02], [-1.02, 4.14, 28.47], [-3.99, 0.09, 28.45], [-5.99, 0.09, 28.02], [-1.37, 4.14, 26.66], [-0.19, 0.09, 26.15], [-3.31, 4.14, 26.12], [-5.24, 4.14, 25.6], [-0.66, 0.09, 24.31], [-5.72, 4.14, 23.77], [-2.6, 0.09, 23.76], [-4.53, 0.09, 23.22], [-6.18, 4.15, 21.93], [-4.99, 0.09, 21.39], [-1.89, 4.15, 21.42], [-3.81, 4.14, 20.85], [-5.49, 0.09, 19.54], [-4.38, 4.14, 18.92], [-1.19, 0.11, 18.99], [-3.16, 0.08, 18.5], [-2.1, 2.79, 29.02], [-1.02, 1.44, 28.47], [-3.99, 2.79, 28.45], [-5.99, 2.79, 28.02], [-1.37, 1.44, 26.66], [-0.19, 2.79, 26.15], [-3.31, 1.44, 26.12], [-5.24, 1.44, 25.6], [-0.66, 2.79, 24.31], [-5.72, 1.44, 23.77], [-2.6, 2.79, 23.76], [-4.53, 2.79, 23.22], [-6.18, 1.44, 21.93], [-4.99, 2.79, 21.38], [-1.89, 1.44, 21.42], [-3.8, 1.45, 20.85], [-5.48, 2.78, 19.54], [-4.38, 1.42, 18.92], [-1.2, 2.82, 19.1], [-3.23, 2.78, 18.21]], "relaxed_positions_A": [[-1.56, 0.9, 6.82], [-3.12, 0.0, 9.01], [-3.12, 1.8, 10.21], [-1.56, 0.9, 11.49], [-3.12, 5.4, 12.81], [-3.12, 1.82, 14.14], [-1.55, 0.91, 15.45], [-3.14, 0.02, 16.58], [-3.12, 3.6, 6.82], [-4.68, 2.7, 9.01], [-4.68, 4.5, 10.21], [-3.12, 3.6, 11.49], [-4.68, 2.7, 12.81], [-4.7, 4.5, 14.14], [-3.13, 3.62, 15.43], [-4.67, 2.69, 16.64], [-4.68, 0.9, 6.82], [-0.0, 0.0, 9.01], [-0.0, 1.8, 10.21], [-4.68, 0.9, 11.49], [-0.0, 0.01, 12.81], [-0.01, 1.8, 14.15], [-4.68, 0.89, 15.39], [-6.19, 0.04, 16.66], [-6.24, 3.6, 6.82], [-1.56, 2.7, 9.01], [-1.56, 4.5, 10.21], [-0.0, 3.6, 11.49], [-1.56, 2.71, 12.81], [-1.54, 4.52, 14.15], [-0.01, 3.62, 15.47], [-1.57, 2.69, 16.61], [-2.1, 0.04, 29.02], [-1.02, 4.09, 28.47], [-4.0, 0.04, 28.46], [-5.99, 0.04, 28.02], [-1.38, 4.09, 26.66], [-0.19, 0.04, 26.15], [-3.32, 4.09, 26.12], [-5.25, 4.09, 25.6], [-0.67, 0.04, 24.31], [-5.72, 4.1, 23.77], [-2.6, 0.04, 23.77], [-4.54, 0.04, 23.22], [-6.2, 4.1, 21.94], [-5.01, 0.04, 21.39], [-1.92, 4.1, 21.44], [-3.83, 4.09, 20.85], [-5.51, 0.04, 19.54], [-4.4, 4.1, 18.91], [-1.21, 0.04, 19.05], [-3.15, 0.04, 18.55], [-2.1, 2.74, 29.02], [-1.02, 1.39, 28.47], [-4.0, 2.74, 28.46], [-5.99, 2.74, 28.02], [-1.38, 1.39, 26.66], [-0.19, 2.74, 26.15], [-3.32, 1.39, 26.12], [-5.25, 1.39, 25.6], [-0.67, 2.74, 24.31], [-5.72, 1.4, 23.77], [-2.6, 2.74, 23.77], [-4.54, 2.74, 23.23], [-6.2, 1.39, 21.94], [-5.01, 2.74, 21.38], [-1.92, 1.39, 21.45], [-3.83, 1.4, 20.86], [-5.51, 2.74, 19.54], [-4.4, 1.38, 18.91], [-1.24, 2.74, 19.13], [-3.21, 2.75, 18.24]], "largest_force_eV_per_A": 0.039}, "run_times": ["structure search with the learned potential PET-MAD and D3 (72 atoms): 133 s on 16 vCPUs (AMD EPYC).", "r²SCAN+rVV10 relaxation of a slab in our DFT code, 5 runs (32 to 72 atoms): 28 to 854 s each on 16 vCPUs (AMD EPYC, Intel Xeon).", "r²SCAN+rVV10 single point of a slab in our DFT code, 5 runs (32 to 72 atoms): 20 to 268 s each on 16 vCPUs (AMD EPYC, Intel Xeon)."]}